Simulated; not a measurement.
{"formula": "ScAg2Al", "space_group": "Fm-3m", "property": "dilute substitutional solute", "of": {"solute": "Ba"}, "method": {"name": "r²SCAN supercell, relaxed in a fixed cell and corrected for its strain", "program": "dft", "known_error": "In pure non-magnetic metals, plain r²SCAN missed 22 measured heats of solution by 0.13 eV on average and up to 0.5, 32 changes of volume by 0.6 Å³ and up to 3.8, with transition metals' the worst, and 18 bindings with a vacancy by 0.07 eV and up to 0.2, and all three heats at saturation were 0.3 to 0.7 eV too high; no compound was checked."}, "notes": ["One atom of Ba took the place of one of Sc or Al or Ag in a supercell of 48 atoms that repeats every 9.3 Å, and the atoms were relaxed in the fixed cell. Each of three unlike sites was calculated.", "Only the kinds of vacancy beside the solute were calculated, and the host's commonest may be another."], "caution": "Some of these results are doubtful; see the notes after them.", "structure": {"cell": {"a": 6.559}, "sites": [["Sc", "4a", 0, 0, 0], ["Ag", "8c", 0.25, 0.25, 0.25], ["Al", "4b", 0.5, 0.5, 0.5]], "relaxed_in": "r²SCAN", "starting_structure": "a measured one from the Crystallography Open Database"}, "values": {"replaces": "Sc", "heat_of_solution_from_its_element_eV": 1.43, "chemical_potential_of_the_replaced_atom_for_that_heat_from_its_element_eV": -1.0, "heat_of_solution_at_saturation_eV": 2.4, "change_of_volume_Å3_per_solute_atom": 26.2, "strongest_binding_with_a_neighbouring_vacancy_that_is_not_rare_at_that_chemical_potential_eV": 0.53, "that_vacancy_is_of": "Ag"}, "ground_state": {"method": "r²SCAN", "program": "dft", "energy_above_hull_meV_per_atom": 0, "magnetic_order": "none"}, "notes_on_the_results": {"notes": ["Its heat of solution on Sc is 1.43 eV, counted from bcc Ba (space group Im-3m). That is for the growth of the host that favours the solute most, with a chemical potential, counted from the element at 0 K, of −1.00 eV for Sc, in equilibrium with solid Ag₄Al (structure by analogy) and solid ScAl₃ from the Materials Project. The heat would be 3.21 eV on Al and 3.22 eV on Ag, in the growth that favours each. So those differences needn't be site preferences. The Ba prefers the site of Sc to that of Ag by 1.85 eV where the host is grown poorest in Sc, the site of Sc to that of Al by 1.60 eV where it is poorest in Al, and the site of Sc to that of Al by 1.52 eV where it is poorest in Ag. At saturation the heat on Sc is 2.40 eV, with chemical potentials, counted from the elements at 0 K, of −0.75 eV for Ba and −0.78 eV for Sc, in equilibrium with solid BaAg₂ from the Materials Project, solid BaAg₃Al₂ from OQMD and solid Sc₂AgAl₃ from our own calculations. That heat depends on how stable solid BaAg₃Al₂ and solid Sc₂AgAl₃ really are, for which only a predicted structure was used. The higher the heat at saturation, the less dissolves.", "With the Ba on Sc, relaxing moves the nearest atoms: 8 Ag by 0.22 Å outwards; 6 Al by 0.10 Å outwards. The Ba stays on the site, and as nearest neighbours has 8 Ag at 3.06 Å and 6 Al at 3.38 Å. By the cell's stress and the host's bulk modulus, each atom of Ba would swell the crystal by 26.2 Å³, or 149% of a mean atom's volume. For the fixed cell's strain, 0.17 eV has been taken off its energy there. For a large misfit, larger cells changed the heats by up to 0.2 eV in our three tests, and may change them by more. This state has no moments, and no run started with one on the solute.", "On Al the Ba would change the volume by +29.0 Å³, and has 8 Ag at 3.07 Å and 6 Sc at 3.30 to 3.40 Å. On Ag it would change the volume by +19.8 Å³, and has 4 Sc at 2.92 Å, 4 Al at 3.08 Å and 6 Ag at 3.32 Å.", "Its binding energy with a vacancy of Ag at 2.84 Å is 0.53 eV, so they attract. There the Ba, which is on Sc, moves 0.47 Å towards the empty site, which is 17% of the way. With other neighbours it is 1.03 eV for Al at 3.28 Å. Each is counted from the solute and the vacancy in cells of their own, with every cell corrected for its strain. With the vacancy of Al at 3.28 Å, the Ba has gone 36% of the way to that site, and the pair might part more easily by leaving it there. A lone vacancy takes 0.71 eV on Ag and 1.91 eV on Al, in the growth for which the heat of solution is given. A kind that takes over 0.3 eV more than the cheapest is rare, and its binding doesn't count.", "No site between the atoms was calculated. Each cell was relaxed again after the Ba, or a lone vacancy's neighbour, had been pushed 0.3 Å off its place, so that no symmetry could hold it. That gained no more than 0.02 eV. A lower form may still have been missed. Zero-point motion and the entropy of vibrations are left out."]}, "run_times": {"this_property": ["Choice of a supercell: 2 s on 16 vCPUs (Intel Xeon).", "r²SCAN single point (4 atoms, 2,304 k-points): 54 s on 4 vCPUs (Intel Xeon 6975P-C).", "r²SCAN single point, 16 runs: from 18 s (4 atoms, 2,304 k-points) to 3.8 min (47 atoms, 192 k-points) on 16 vCPUs, summing to 19 min.", "r²SCAN relaxation in a fixed cell, 21 runs (18 k-points): from 12 s (48 atoms, 4 steps) to 54 s (48 atoms, 6 steps) on 16 vCPUs (AMD EPYC), summing to 12 min.", "Together these used 8.3 vCPU-hours.", "Its runs, timed or not, include those on the perfect crystal, but not any shared ones behind its elements' energies and its competing phases."]}}